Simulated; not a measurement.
{"formula": "Ca8Bi5At", "space_group": "I-4", "property": "electric field gradients and quadrupole couplings", "method": {"name": "r²SCAN+rVV10", "program": "dft", "known_error": "In our tests on 74 crystals, 83 quadrupole couplings of various elements lay typically 10% from the measured ones, and within 25% four times in five, though small ones can be far off."}, "notes": ["The gradients are for atoms at rest. Vzz is the tensor's principal value of largest size. A coupling is the size of eQVzz/h, for the isotope's tabulated quadrupole moment Q (Stone, IAEA, INDC(NDS)-0833, 2021, and for Bi arXiv:2503.19488). A site's number counts its element's sites in the structure's order. The gradients are calculated with harder PAW data than usual, which can change the gradients at elements other than Bi by about a tenth.", "Spin–orbit coupling is left out, which can move the gradients at and beside Bi and At. In our tests it moved some heavy elements' by next to nothing, and Bi's in Bi₂Se₃ by over half.", "The remaining notes are on the crystal's structure and ground state.", "Nearly all the compounds of At from which the hull is built are copies of like elements' compounds, so a missing competing phase is likelier than usual.", "Spin–orbit coupling, left out unless a result names it, is strong in At. In our r²SCAN tests it raised four astatides' formation energies by 0.2 eV per At atom, lowered KAtF₄'s by as much, and narrowed the astatides' gaps by up to 0.9 eV.", "The ground state's two gaps alone don't show whether spin–orbit coupling has inverted the bands.", "Without spin–orbit coupling, the gap in r²SCAN+rVV10 of a compound of Pb, Bi or Po can be far wider than the real one, as it is in PbTe and Bi₂Te₃.", "With spin–orbit coupling a gap in r²SCAN+rVV10 is usually too narrow, unless the bands are inverted, so it needn't be nearer the real one than the gap without."], "structure": {"cell": {"a": 9.665, "c": 9.644}, "sites": [["Ca", "8g", 0.0761, 0.1628, 0.3001], ["Ca", "8g", 0.0763, 0.3154, 0.931], ["Bi", "2a", 0, 0, 0], ["Bi", "8g", 0.1326, 0.2493, 0.616], ["At", "2c", 0, 0.5, 0.25]], "relaxed_in": "r²SCAN+rVV10", "starting_structure": "a guess, made by putting other elements into another crystal's structure, with its cell estimated from like compounds, by learned potentials and a fit to DFT's volumes"}, "values": {"sites": {"Ca1": {"Vzz_1e21_V_per_m2": 2.21, "asymmetry": 0.43, "isotope": "43Ca", "quadrupole_coupling_size_MHz": 2.18, "highest_NQR_line_MHz": 0.459}, "Ca2": {"Vzz_1e21_V_per_m2": 1.49, "asymmetry": 0.24, "isotope": "43Ca", "quadrupole_coupling_size_MHz": 1.47, "highest_NQR_line_MHz": 0.312}, "Bi1": {"Vzz_1e21_V_per_m2": 12.5, "asymmetry": 0.0, "Vzz_axis": "along c", "isotope": "209Bi", "quadrupole_coupling_size_MHz": 128, "highest_NQR_line_MHz": 21.3}, "Bi2": {"Vzz_1e21_V_per_m2": 13.3, "asymmetry": 0.79, "Vzz_axis": "at 87° to its shortest bond (to Ca)", "isotope": "209Bi", "quadrupole_coupling_size_MHz": 136, "highest_NQR_line_MHz": 21.5}, "At": {"Vzz_1e21_V_per_m2": 1.87, "asymmetry": 0.0}}}, "ground_state": {"method": "r²SCAN+rVV10", "program": "dft", "energy_above_hull_meV_per_atom": 0, "magnetic_order": "none"}, "notes_on_the_results": {"notes": ["By Löwdin's projections, Bi1's p orbital along the axis of Vzz holds 1.39 electrons, and the two across it 1.43 each on average; Bi2's p orbital along the axis of Vzz holds 1.41 electrons, and the two across it 1.43 each on average. These counts move charge from anions to cations, so they compare only between sites with like neighbours, and to about 0.03 electron. In our tests an imbalance of under 0.2 electron followed the gradient poorly."]}, "run_times": {"this_property": ["r²SCAN+rVV10 single point with electric field gradients (14 atoms, 96 k-points, 800 eV cutoff): 2.6 min on 4 vCPUs (Intel Xeon).", "r²SCAN+rVV10 single point (14 atoms, 96 k-points): 68 s on 4 vCPUs (Intel Xeon).", "Together these used 15 vCPU-minutes."]}}